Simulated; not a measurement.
{"formula": "MnSO4·4H2O", "space_group": "P2_1/c", "property": "relaxed structure and formation energy", "method": {"name": "r²SCAN+U+rVV10 (U = 1.7 eV on Mn)", "program": "dft", "known_error": "On molecular and organic crystals with hydrogen in our tests, none with a Hubbard U, it put 14 formation energies 0.1 eV per atom below their measured enthalpies, and made volumes 5% too small, on average. Its competing phases and elements may have used any of our builds. Put on one zero, their energies agreed within 0.13 meV per atom in nine of ten, but about one magnetic run in fifty ended in another state."}, "notes": ["The hull is built from a list of measured and predicted phases of these elements, in the same method. Most of those were relaxed by a learned potential and then loosely by DFT, which in a few left the potential's cell as it was.", "The energies of the metals with a U, and of O₂, F₂ and Cl₂, each have a shift that is fitted to measured formation enthalpies.", "The formation energy leaves out zero-point energy, which matters with so much hydrogen.", "A label such as H1 counts that element's sites, in the structure's order.", "The formation energy is relative to Mn's fitted energy, H₂ molecules, orthorhombic S₈ and O₂'s fitted energy.", "Our list of phases has no other structure of this formula, so none was compared.", "In our tests on oxides of divalent Mn or Ni, the gap in r²SCAN with a U was mostly too narrow, by up to 1.8 eV.", "r²SCAN+U+rVV10 can choose the wrong magnetic order, or give one to a crystal that really has none."], "caution": "Some of these results are doubtful; see the notes after them.", "structure": {"cell": {"a": 5.823, "b": 13.711, "c": 9.819, "beta": 125.92}, "sites": [["Mn", "4e", 0.1517, 0.103, 0.2161], ["H", "4e", -0.0429, 0.235, 0.7845], ["H", "4e", 0.0979, 0.0872, 0.4792], ["H", "4e", 0.1311, 0.1902, 0.7235], ["H", "4e", 0.1346, 0.5197, 0.1674], ["H", "4e", 0.4202, 0.1034, 0.0499], ["H", "4e", 0.3577, 0.597, 0.9399], ["H", "4e", 0.33, 0.6833, 0.0348], ["H", "4e", 0.4791, 0.1976, 0.1549], ["S", "4e", 0.3833, 0.6094, 0.6779], ["O", "4e", 0.0171, 0.5774, 0.1422], ["O", "4e", 0.0241, 0.2479, 0.7156], ["O", "4e", 0.2464, 0.5523, 0.7411], ["O", "4e", 0.2788, 0.5743, 0.5079], ["O", "4e", 0.3187, 0.7136, 0.675], ["O", "4e", 0.3039, 0.0943, 0.7077], ["O", "4e", 0.3342, 0.1488, 0.0835], ["O", "4e", 0.4285, 0.6224, 0.0512]], "relaxed_in": "r²SCAN+U+rVV10 (U = 1.7 eV on Mn)", "before_relaxation": {"source": "a measured one from the Crystallography Open Database", "space_group": "P2_1/c", "cell": {"a": 5.978, "b": 13.809, "c": 9.958, "beta": 126.09}, "sites": [["Mn", "4e", 0.1493, 0.1026, 0.2159], ["H", "4e", 0.003, 0.238, 0.782], ["H", "4e", 0.082, 0.083, 0.45], ["H", "4e", 0.129, 0.201, 0.725], ["H", "4e", 0.13, 0.527, 0.17], ["H", "4e", 0.368, 0.105, 0.043], ["H", "4e", 0.372, 0.612, 0.965], ["H", "4e", 0.372, 0.676, 0.052], ["H", "4e", 0.461, 0.185, 0.133], ["S", "4e", 0.3784, 0.6085, 0.6781], ["O", "4e", 0.0076, 0.5732, 0.1407], ["O", "4e", 0.0357, 0.2487, 0.7205], ["O", "4e", 0.2557, 0.5501, 0.7448], ["O", "4e", 0.2639, 0.5757, 0.5075], ["O", "4e", 0.3151, 0.7108, 0.6795], ["O", "4e", 0.3179, 0.0938, 0.7163], ["O", "4e", 0.33, 0.1436, 0.0858], ["O", "4e", 0.4396, 0.6276, 0.0554]]}}, "values": {"formation_energy_eV_per_atom": -1.342, "energy_above_hull_meV_per_atom": 1, "band_gap_eV": 4.31, "gap_is_direct": true, "least_direct_gap_eV": 4.31, "density_g_per_cm3": 2.33, "volume_Å3_per_atom": 8.82, "magnetic_order": "antiferromagnetic", "kind_of_order_is_decided_in_this_method": false, "net_moment_μB_per_formula_unit": 0.0, "dimensions_of_bonding": 0, "is_polar": false, "nearest_neighbours_Å": {"H–O": 0.97, "S–O": 1.47, "Mn–O": 2.15}, "neighbours": {"Mn": "6 O at 2.15 to 2.20 Å [MnO₆ octahedron, angles 83 to 100°]", "H1, H2, H4, H6 and H8": "1 O at 0.98 Å, facing 1 O at 1.76 to 1.89 Å (O–H···O 155 to 177°)", "H3": "1 O at 0.98 Å, facing 1 O at 1.72 Å (O–H···O 171°)", "H5 and H7": "1 O at 0.97 Å, facing 1 O at 2.00 to 2.17 Å (O–H···O 138 to 150°)", "S": "4 O (1 at 1.47, 1 at 1.48 and 2 at 1.49 Å)", "O1, O2, O7 and O8": "2 H at 0.97 to 0.98 Å (106 to 107° apart) and 1 Mn at 2.15 to 2.20 Å", "O3 and O4": "1 S at 1.48 to 1.49 Å and 1 Mn at 2.18 to 2.19 Å (S–O–Mn 123 to 129°)", "O5 and O6": "1 S at 1.47 to 1.49 Å"}, "lowest_mixture_of_other_formulas": [{"formula": "H2O", "space_group": "R-3", "share_of_atoms": 0.5, "formation_energy_eV_per_atom": -1.085, "structure_is_from": "the Materials Project"}, {"formula": "MnSO4·H2O", "space_group": "C2/c", "share_of_atoms": 0.5, "formation_energy_eV_per_atom": -1.601}], "energy_above_that_mixture_meV_per_atom": 1}, "measured": ["Measured at an unlisted temperature: a = 5.978 Å, b = 13.809 Å, c = 9.958 Å and β = 126.09° (Held and Bohatý, Acta Crystallographica E, 2002; COD 2201256). The relaxed volume is 4.4% smaller. In the measured cell, the relaxed fractional coordinates put every atom but H within 0.09 Å of its measured place, and every H within 0.30 Å. A measured place of H is often rough, above all where it was found with X-rays, which hardly see H and put it too near the atom that it is bonded to.", "Measured: density 2.26 g/cm³.", "Measured: density 2.261 g/cm³ (monoclinic, 288 K, pycnometry).", "Measured: formation enthalpy -2257 kJ/mol for MnSO4(H2O)4 (monoclinic, 298 K).", "Measured: formation enthalpy -2256.4 kJ/mol for MnSO4(H2O)4 (298 K).", "Measured: formation enthalpy -2257 kJ/mol for MnSO4(H2O)4 (298.15 K).", "Measured: volume 9.23 Å³/atom (diffraction).", "Measured: volume 9.23 Å³/atom (293 K, diffraction)."], "notes_on_the_results": {"notes": ["DFT reaches this structure both by itself and after a learned potential has taken the relaxation's first steps. No distortion of lower symmetry was looked for, except any that an order of spins or orbitals brings, so the crystal may be unstable against one.", "The lowest orders that were compared lie within 1 meV per magnetic atom of each other, so in this method the crystal would order only below about 10 K, if at all, unless other pairs of spins couple more strongly.", "Through its 6 O, Mn shares corners with 2 S. Through its 4 O, S shares corners with 2 Mn.", "The strongest bonds, judged by their lengths, form separate Mn₂H₁₆S₂O₁₆ groups, and the shortest contact between those is H–O at 1.72 Å. Between atoms other than H it is O–O at 2.69 Å.", "The relaxed crystal is itself among the listed phases, one from the Materials Project, and the Materials Project or the COD lists a sample in its space group.", "The magnetic order is undecided, since the lowest states are too close to rank with confidence.", "The gap depends on the order: in r²SCAN+U+rVV10 and on the same k-points, another state, with a net moment of 2.5 μB per formula unit, has a gap that is 0.09 eV narrower.", "Occupations of the d shells' natural orbitals, out of 1 for each spin, with U = 1.7 eV on Mn: Mn, majority 1.00 × 3, 0.99 × 2 and minority 0.08 × 2, 0.02 × 2, 0.01.", "The band gap is direct, at Γ. The valence bands are as high at the zone-boundary point k = (0, 0.5, 0), to within 0.01 eV. Here k is in the reciprocal axes of the conventional cell."]}, "run_times": {"relaxation_and_ground_state": ["The learned potential PET-OMat, first guess at the structure, which DFT may not use (72 atoms): 26 s on 4 vCPUs (Intel Xeon).", "r²SCAN+U+rVV10 single point, 17 runs (spin-polarised): from 13 s (72 atoms, 24 k-points, light settings) to 48 s (144 atoms, 8 k-points, light settings) on 16 vCPUs, summing to 6.7 min.", "r²SCAN+U+rVV10 relaxation, 5 runs (72 atoms, spin-polarised): from 24 s (12 k-points, 8 steps) to 2.3 min (60 k-points, 2 steps) on 16 vCPUs, summing to 6.7 min.", "r²SCAN+U+rVV10 single point with band energies, 2 runs (72 atoms, 60 k-points, spin-polarised): 1.8 min (bands at 57 k-points) and 1.8 min (bands at 10 k-points) on 16 vCPUs.", "Together these used 4.6 vCPU-hours."]}}